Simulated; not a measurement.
{"formula": "MgMnSi2O6", "space_group": "Pbca", "property": "refractive index and optical absorption", "method": {"name": "r²SCAN+U by independent particles, moved to HSE06's gap, without excitons, local fields, phonons or spin–orbit coupling", "program": "dft", "known_error": "We have no test on magnets, and in our tests on 54 other crystals with direct gaps over 1.2 eV, it missed the refractive index measured below the gap by 3% on average."}, "notes": ["In a magnet one shift for all transitions is crude, and those within an ion's own shell, which colour many such crystals, are missing.", "The onsets share the error of HSE06's gap. We have no test on such salts of divalent manganese, and in our tests on ten ionic halides without moments, to which it gave 4 to 6 eV, HSE06 was 1.1 to 2.6 eV narrower than the measured band gap.", "The remaining notes are on the crystal's structure and ground state.", "In our tests on oxides of divalent Mn or Ni, the gap in r²SCAN with a U was mostly too narrow, by up to 1.8 eV.", "r²SCAN+U can choose the wrong magnetic order, or give one to a crystal that really has none."], "caution": "The crystal's structure or ground state is in some doubt; see the notes after the results.", "structure": {"cell": {"a": 5.263, "b": 18.434, "c": 8.908}, "sites": [["Mg", "8c", 0.1215, 0.1249, 0.1547], ["Mn", "8c", 0.1241, 0.1228, 0.5199], ["Si", "8c", 0.0491, 0.7291, 0.6592], ["Si", "8c", 0.208, 0.0243, 0.8379], ["O", "8c", 0.0472, 0.6833, 0.1636], ["O", "8c", 0.05, 0.6908, 0.4984], ["O", "8c", 0.0803, 0.5523, 0.7111], ["O", "8c", 0.1823, 0.1981, 0.734], ["O", "8c", 0.2059, 0.5635, 0.3367], ["O", "8c", 0.211, 0.5632, 0.991]], "relaxed_in": "r²SCAN+U (U = 1.7 eV on Mn)", "starting_structure": "a calculated one from the Materials Project"}, "values": {"refractive_index_at_long_wavelengths": 1.68, "electronic_permittivity": 2.82, "refractive_index_at_589_nm": 1.69, "refractive_index_at_589_nm_by_polarisation": {"along a": 1.69, "along b": 1.7, "along c": 1.69}, "birefringence_at_long_wavelengths": 0.003, "birefringence_at_589_nm": 0.003, "abbe_number": 66, "onset_of_direct_absorption_at_1_per_μm_eV": 5.83, "onset_above_band_gap_eV": 1.02, "onset_of_direct_absorption_at_10_per_μm_eV": 7.32, "direct_absorption_at_589_nm_per_μm": 0, "efficiency_of_an_ideal_solar_cell_0.5_μm_thick_by_direct_absorption_percent": 0.0}, "measured": ["Measured on MnMgSi2O6 (kanoite, P21/c): refractive index 1.717 (at 589 nm, middle principal value, natural, Mn1.02Mg0.88Fe0.10).", "Measured on MnMgSi2O6 (kanoite, P21/c): refractive index 1.715 (at 589 nm, least principal value, natural, Mn1.02Mg0.88Fe0.10).", "Measured on MnMgSi2O6 (kanoite, P21/c): refractive index 1.728 (at 589 nm, greatest principal value, natural, Mn1.02Mg0.88Fe0.10)."], "ground_state": {"method": "r²SCAN+U", "program": "dft", "energy_above_hull_meV_per_atom": 0, "magnetic_order": "antiferromagnetic", "kind_of_order_is_decided_in_this_method": false}, "notes_on_the_results": {"notes": ["Every transition is moved up by 0.98 eV, which makes the least direct gap 4.83 eV, as in HSE06. That is also its band gap, to within 0.02 eV.", "The transition across r²SCAN+U's least direct gap, at Γ, is forbidden or nearly so: its Kane energy 2|p|²/m is under 0.01 eV. The first transition at that point whose mean Kane energy is 1 eV or more lies 2.35 eV higher.", "Direct absorption that is under 1 per μm, but can still matter in a thick piece, begins at the least direct gap of 4.83 eV.", "The polarisations' onsets lie close together: their spread, from where one reaches 1 per μm to where all do, is 0.03 eV.", "Up to 12 eV, the mean ε₂, smoothed by 0.1 eV, has a peak of 2.2 at 9.2 eV.", "The remaining notes are on the crystal's structure and ground state.", "The magnetic order is undecided, since the lowest states are too close to rank with confidence.", "The gap depends on the order: in r²SCAN+U and on the same k-points, another state, with a net moment of 1.3 μB per formula unit, has a gap that is 0.15 eV narrower."]}, "run_times": {"this_property": ["HSE06 single point with band energies (80 atoms, 6 k-points, bands at 7 k-points, spin-polarised): 3.5 min on 32 vCPUs (Intel Xeon).", "r²SCAN+U single point with independent-particle optics (80 atoms, 48 k-points, 24-point k-mesh for the optics, 518 bands, k·p interpolation between the k-points, spin-polarised): 5.7 min on 16 vCPUs (Intel Xeon).", "r²SCAN+U single point with independent-particle optics (80 atoms, 48 k-points, 1 k-point for the optics, 164 empty bands, spin-polarised): 14 min on 16 vCPUs (Intel Xeon).", "Together these used 7.0 vCPU-hours."]}}